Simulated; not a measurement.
{"formula": "FeOF", "space_group": "P2_1", "property": "relaxed structure and formation energy", "method": {"name": "r²SCAN+U (U = 2.5 eV on Fe)", "program": "dft", "known_error": "On oxides and halides with a U in our tests, it missed measured formation enthalpies by 0.03 eV per atom and volumes by 1% on average. Its competing phases and elements may have used any of our builds. Put on one zero, their energies agreed within 0.13 meV per atom in nine of ten, but about one magnetic run in fifty ended in another state."}, "notes": ["A learned potential took the relaxation's first steps, and DFT finished it. No distortion of lower symmetry was looked for, except any that an order of spins or orbitals brings, so the crystal may be unstable against one.", "The hull is built from a list of measured and predicted phases of these elements, in the same method. Most of those were relaxed by a learned potential and then loosely by DFT, which in a few left the potential's cell as it was.", "The energies of the metals with a U, and of O₂, F₂ and Cl₂, each have a shift that is fitted to measured formation enthalpies.", "In our tests on fluorides of Cr and Co, the method favoured the metal's higher valence by about 0.2 eV per metal atom, which bears on the energy above the hull.", "A label such as Fe1 counts that element's sites, in the structure's order.", "The formation energy is relative to Fe's fitted energy, O₂'s fitted energy and F₂'s fitted energy.", "In our tests on oxides, the gap in r²SCAN with a U missed measured ones by 0.5 eV on average, and was about as often too wide as too narrow.", "r²SCAN+U can choose the wrong magnetic order, or give one to a crystal that really has none."], "structure": {"cell": {"a": 4.685, "b": 4.719, "c": 9.019, "beta": 90.09}, "sites": [["Fe", "2a", 0.1995, 0, 0.0842], ["Fe", "2a", 0.2167, 0.0172, 0.7492], ["Fe", "2a", 0.2908, 0.9443, 0.4166], ["O", "2a", 0.055, 0.8064, 0.914], ["O", "2a", 0.0626, 0.7991, 0.2533], ["O", "2a", 0.4363, 0.1589, 0.5831], ["F", "2a", 0.042, 0.7768, 0.5828], ["F", "2a", 0.4466, 0.1992, 0.9184], ["F", "2a", 0.4606, 0.1816, 0.2485]], "relaxed_in": "r²SCAN+U (U = 2.5 eV on Fe)", "before_relaxation": {"source": "a calculated one from the Materials Project", "space_group": "P2_1", "cell": {"a": 4.763, "b": 4.766, "c": 9.231, "beta": 90.05}, "sites": [["Fe", "2a", 0.2026, 0, 0.0842], ["Fe", "2a", 0.221, 0.02, 0.7493], ["Fe", "2a", 0.2872, 0.9557, 0.4166], ["O", "2a", 0.0552, 0.8163, 0.9134], ["O", "2a", 0.0682, 0.8052, 0.2539], ["O", "2a", 0.4294, 0.167, 0.5827], ["F", "2a", 0.0499, 0.7829, 0.583], ["F", "2a", 0.4428, 0.205, 0.9186], ["F", "2a", 0.4568, 0.1885, 0.2487]]}}, "values": {"formation_energy_eV_per_atom": -2.099, "energy_above_hull_meV_per_atom": 19, "band_gap_eV": 2.51, "gap_is_direct": false, "least_direct_gap_eV": 2.55, "density_g_per_cm3": 4.54, "volume_Å3_per_atom": 11.08, "magnetic_order": "antiferromagnetic", "kind_of_order_is_decided_in_this_method": true, "net_moment_μB_per_formula_unit": 0.0, "dimensions_of_bonding": 3, "is_polar": true, "nearest_neighbours_Å": {"Fe–O": 1.86, "Fe–F": 2.05}, "neighbours": {"Fe1, Fe2 and Fe3": "3 O at 1.86 to 1.94 Å and 3 F at 2.05 to 2.21 Å [FeO₃F₃ octahedron, uneven bonds, angles 80 to 107°]", "O1, O2 and O3": "3 Fe at 1.86 to 1.94 Å", "F1, F2 and F3": "3 Fe at 2.05 to 2.21 Å"}, "shortest_distances_of_other_pairs_Å": {"Fe–Fe": 3.02}, "lowest_mixture_of_other_formulas": [{"formula": "Fe2O3", "space_group": "R-3c", "share_of_atoms": 0.556, "formation_energy_eV_per_atom": -1.703, "structure_is_from": "the Materials Project"}, {"formula": "FeF3", "space_group": "R-3c", "share_of_atoms": 0.444, "formation_energy_eV_per_atom": -2.638, "structure_is_from": "the Materials Project"}], "energy_above_that_mixture_meV_per_atom": 19}, "measured": ["Measured on FeOF (rutile, P42/mnm): density 4.56 g/cm³ (X-ray density, X-ray cell).", "Measured on FeOF (rutile, P42/mnm): density 4.55 g/cm³ (single crystal, X-ray density, X-ray cell)."], "notes_on_the_results": {"notes": ["Through its 3 O and 3 F, each Fe shares edges with 2 Fe, and corners with 8 Fe (Fe–O/F–Fe 126 to 136°).", "Another structure of this formula, one from the Materials Project in space group P4_2/m, lies 17 meV per atom below the crystal. That structure has a formation energy of −2.116 eV per atom and 10.9 Å³ per atom, and is listed with 12 atoms in its primitive cell. On its own mesh of k-points, that structure's gap is 2.8 eV in r²SCAN+U (a full calculation may find another magnetic order, and a gap that differs by about 1 eV).", "Occupations of the d shells' natural orbitals, out of 1 for each spin, with U = 2.5 eV on Fe: Fe1, majority 1.00, 0.99 × 4 and minority 0.24, 0.23, 0.13, 0.12, 0.08; Fe2, majority 1.00, 0.99 × 3, 0.98 and minority 0.27, 0.18, 0.15, 0.11, 0.07; Fe3, majority 1.00, 0.99 × 3, 0.98 and minority 0.27, 0.18, 0.15, 0.11, 0.07.", "The band gap is indirect, from the zone-boundary point k = (0.5, 0, 0) to Γ. The least direct gap lies at the zone-boundary point k = (0.5, 0, 0). Here k is in the reciprocal axes of the conventional cell."]}, "run_times": {"relaxation_and_ground_state": ["The learned potential PET-OMat, first guess at the structure, which DFT may not use (18 atoms): 11 s on 4 vCPUs (AMD EPYC).", "r²SCAN+U single point, 25 runs (18 atoms): from 22 s (36 k-points, light settings) to 64 s (48 k-points, spin-polarised) on 4 vCPUs (Intel Xeon), summing to 14 min.", "r²SCAN+U single point, 26 runs (spin-polarised): from 9 s (36 atoms, 18 k-points, light settings) to 48 s (18 atoms, 196 k-points) on 16 vCPUs, summing to 7.1 min.", "r²SCAN+U relaxation, 2 runs (18 atoms, 48 k-points, spin-polarised, 6 steps): 18 s each on 16 vCPUs (Intel Xeon).", "r²SCAN+U single point with band energies, 2 runs (18 atoms, 196 k-points, spin-polarised): 35 s (bands at 21 k-points) and 87 s (bands at 155 k-points) on 16 vCPUs.", "Together these used 3.5 vCPU-hours."]}}